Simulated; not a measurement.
{"formula": "ScTiSbO6", "space_group": "P-31c", "property": "point defect", "of": {"defect": "W on Sb's site"}, "method": {"name": "HSE06 supercell at one k-point, with the atoms held where r²SCAN left them after a search in PBEsol, and corrected for its size", "program": "VASP 6.6.1, with our DFT code for the band gap and the permittivities, and pydefect 0.10.1 for the correction"}, "notes": ["Charges from +1 to −1 were calculated, in a supercell of 72 atoms whose images lie 10.2 Å apart. There, at one mean-value k-point, away from Γ, VASP relaxed ten defect structures with PBEsol, and then, with r²SCAN, the best at each charge that the defect held. A relaxation stops, often at its first step in the second functional, once it is predicted to gain under 4 meV more in the first or 8 meV in the second, and that gain is counted. One that runs out of steps may have up to 50 meV left. The size correction (after Kumagai and Oba) uses a static permittivity of 27 to 28 by axis.", "Where W has a partly filled d or f shell, its levels are less sure, since its structures and spins come from semilocal functionals, and a hybrid too can misplace such a shell.", "Only the nearest neighbours are listed, so longer bonds may be left out.", "The remaining notes are on the crystal's structure and ground state.", "In a wide-gap oxide of Ti, V, Nb, Ta, Mo or W, the gap in r²SCAN is typically 0 to 15% below the measured edge of absorption, by our tests."], "caution": "Some of these results are doubtful; see the notes after them.", "structure": {"cell": {"a": 5.103, "c": 9.12}, "sites": [["Sc", "2b", 0, 0, 0], ["Ti", "2c", "1/3", "2/3", 0.25], ["Sb", "2d", "2/3", "1/3", 0.25], ["O", "12i", 0.0025, 0.3497, 0.1334]], "relaxed_in": "r²SCAN", "starting_structure": "a calculated one from the Alexandria database"}, "values": {"host_band_gap_eV": 4.44, "stable_charges": [1, 0, -1], "transition_levels": [{"charges": "+1/0", "above_valence_band_eV": 3.47, "below_conduction_band_eV": 0.96}, {"charges": "0/-1", "above_valence_band_eV": 3.69, "below_conduction_band_eV": 0.74}]}, "ground_state": {"method": "r²SCAN", "program": "our DFT code", "energy_above_hull_meV_per_atom": 58, "magnetic_order": "none"}, "notes_on_the_results": {"notes": ["VASP then ran HSE06 on three of the defect's structures and on the perfect cell, with the atoms held. Those are the states that were stable in r²SCAN or might become so, with any other spin that lay lowest in PBEsol but that neither of the two could hold, and the hybrid hasn't tested any other charge. The valence-band top is the perfect cell's highest level, moved by r²SCAN's step from its k-point to the true top, and the gap of 4.4 eV is HSE06's by our DFT code. These values leave out spin–orbit coupling, which hardly changes the ground state's gap.", "As the Fermi level rises through the gap, the defect's charge goes from +1 to 0, then −1. (+1/0) lies 3.47 eV above the valence-band top and 0.96 eV below the conduction-band bottom. (0/−1) lies 3.69 eV above the valence-band top and 0.74 eV below the conduction-band bottom.", "Counting from the valence-band top, the study from r²SCAN's energies, in the same gap, has (+1/0) at 3.53 eV; (0/−1) at 3.76 eV.", "At a charge of +1, it has 6 O at 1.93 Å, where Sb had 6 O at 1.98 Å. At a charge of 0, with one unpaired electron and 82% of the atoms' spin on one W and one Ti, it has 6 O at 1.92 to 2.01 Å, where Sb had 6 O at 1.98 Å. At a charge of −1, it has 6 O at 1.91 to 2.09 Å, where Sb had 6 O at 1.98 Å.", "The charge 0 is stable by only 0.11 eV, which is within this method's error, so it may not be stable at all. In such a compound of Ti, HSE06's gap may be too wide as well as too narrow, and the levels' depths err with it."], "on_the_method": {"known_error": "Twenty donors' levels were 0.13 eV from measured ones on average, but the eight deeper than 0.1 eV were 0.3 off and the worst 1.2."}}, "run_times": {"this_property": ["Our DFT code, r²SCAN single point (18 atoms, 48 k-points): 11 s on 4 vCPUs (Intel Xeon).", "Our DFT code, HSE06 single point with band energies (18 atoms, 32 k-points, bands at 1 k-point): 31 s on 16 vCPUs (Intel Xeon).", "Our DFT code, r²SCAN single point with band energies (18 atoms, 144 k-points, bands at 4 k-points): 23 s on 4 vCPUs (Intel Xeon).", "Our DFT code, r²SCAN DFPT Γ-point phonons, permittivity and Born charges with their ground state (18 atoms, 48 k-points, further k-points of its own for the field's response): 26 s on 16 vCPUs (AMD EPYC).", "pydefect, finite-size charge corrections, 11 runs: 2 to 3 s each on 4 vCPUs (AMD EPYC), summing to 26 s.", "Its runs, timed or not, include those on the perfect crystal, and the semilocal search for the defect's structures."]}}